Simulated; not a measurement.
{"formula": "ZrB12", "space_group": "Fm-3m", "property": "orbital make-up of the electronic states", "method": {"name": "r²SCAN, with Löwdin's projections of the states", "program": "our DFT code", "known_error": "In our tests on 61 crystals, our DFT code and VASP agreed within 0.05 eV on a centre and 1 point on a share nine times in ten, but another choice of orbitals often changes a share by 10 to 60% of itself, and typically moves a centre by 0.1 eV, or by 0.3 for an early metal's d and 0.7 for a metal's p."}, "notes": ["Our DFT code projects the states on free atoms' orbitals, made orthogonal by Löwdin's method, and our own script averages over energy, so counts and shares are approximate.", "A shell's centre is the mean energy of the middle 80% of its filled states, over all its element's atoms, and its marks are the means around their 10% and 90% points. Its count includes its share of the bonds, so a formally empty shell has one too.", "Energies are from the Fermi level, and states are counted down to −17 eV. A shell may have gaps between its marks, so its centre is a mean and needn't be a level. Weight in a distant band can pull a mark far out, and the centre too.", "Densities of states are of both spins, and are converged to about 5%, except beside narrow peaks and in dips. Those at the Fermi level are averaged over about 0.1 eV, so beside a steep edge they take in its tail.", "The rest of the states lies in shells that aren't named, such as most elements' outer s, or in no orbital, as between the atoms. Most metals' empty p shells aren't projected on, so their neighbours' counts and shares take in part of that weight."], "structure": {"cell": {"a": 7.393}, "sites": [["Zr", "4a", 0, 0, 0], ["B", "48i", 0.5, 0.1696, 0.1696]], "relaxed_in": "r²SCAN", "starting_structure": "a measured one from the Crystallography Open Database"}, "values": {"filled_shells": {"Zr 4d": {"electrons_per_atom": 2.6, "centre_eV": -4.2, "lower_mark_eV": -9.8, "upper_mark_eV": -0.8}, "B 2p": {"electrons_per_atom": 2.4, "centre_eV": -5.74, "lower_mark_eV": -11.7, "upper_mark_eV": -2.2}}, "states_at_the_fermi_level_per_eV_per_atom": 0.095, "mean_states_per_eV_per_atom_in_ranges_from_the_fermi_level": {"−1.5 to 0 eV": 0.078, "−0.3 to 0 eV": 0.093, "0 to 0.3 eV": 0.11, "0 to 1.5 eV": 0.11}, "shares_at_the_fermi_level_percent": {"B 2p": 66, "Zr 4d": 29, "the rest": 5}, "states_at_the_fermi_level_per_eV_per_atom_of_its_element": {"Zr 4d": 0.36, "B 2p": 0.068}}, "ground_state": {"method": "r²SCAN", "program": "our DFT code", "energy_above_hull_meV_per_atom": 17, "magnetic_order": "none"}, "notes_on_the_results": {"notes": ["Within 1.5 eV of the Fermi level the density of states, per eV and atom and averaged over about 0.1 eV, is highest (0.14) at the upper end of that range. Within 1.5 eV of the Fermi level it is lowest (0.064) at −1.30 eV."]}, "run_times": {"this_property": ["Our DFT code, r²SCAN single point with density of states (13 atoms, 8×8×8 k-mesh, 15×15×15 k-mesh for the density of states): 8 s on 4 vCPUs (AMD EPYC)."]}}